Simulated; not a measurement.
{"formula": "KLiTcBr6", "space_group": "P-31c", "property": "relaxed structure and formation energy", "method": {"name": "r²SCAN+rVV10", "program": "dft"}, "notes": ["A learned potential took the relaxation's first steps, and DFT finished it. No distortion of lower symmetry was looked for, except any that an order of spins or orbitals brings, so the crystal may be unstable against one.", "The hull is built from a list of measured and predicted phases of these elements, in the same method. Most of those were relaxed by a learned potential and then loosely by DFT, which in a few left the potential's cell as it was.", "In our tests the cohesive energies of 22 transition metals missed by 0.4 eV per atom on average, and a compound carries its elements' errors in proportion.", "The density takes Tc's mass number as 98.", "The formation energy is relative to bcc K, bcc Li, hcp Tc and solid Br₂.", "Our list of phases has no other structure of this formula, so none was compared.", "Technetium has no stable isotope, so this crystal is radioactive.", "Its gap is called direct or indirect in the zone of the magnetic cell, which is twice as large as the crystal's primitive cell and folds its bands.", "Without a U, the gap in r²SCAN+rVV10 of a compound with moments on an open d shell can be several times too narrow.", "r²SCAN+rVV10 can choose the wrong magnetic order, or give one to a crystal that really has none."], "values": {"formation_energy_eV_per_atom": -1.143, "energy_above_hull_meV_per_atom": 52, "cohesive_energy_eV_per_atom": 3.15, "band_gap_eV": 1.92, "gap_is_direct": true, "least_direct_gap_eV": 1.92, "density_g_per_cm3": 3.75, "volume_Å3_per_atom": 30.69, "magnetic_order": "antiferromagnetic", "kind_of_order_is_decided_in_this_method": true, "net_moment_μB_per_formula_unit": 0.0, "dimensions_of_bonding": 3, "is_polar": false, "nearest_neighbours_Å": {"Tc–Br": 2.52, "Li–Br": 2.69, "K–Br": 3.2}, "neighbours": {"K": "6 Br at 3.20 Å [KBr₆ octahedron, angles 85 to 95°]", "Li": "6 Br at 2.69 Å [LiBr₆ octahedron, angles 80 to 95°]", "Tc": "6 Br at 2.52 Å [TcBr₆ octahedron, angles 86 to 95°]", "Br": "1 Tc at 2.52 Å, 1 Li at 2.69 Å and 1 K at 3.20 Å"}, "shortest_distances_of_other_pairs_Å": {"Li–Tc": 3.91}, "lowest_mixture_of_other_formulas": [{"formula": "K2TcBr6", "space_group": "P2_1/c", "share_of_atoms": 0.5, "formation_energy_eV_per_atom": -1.272, "structure_is_by_analogy": true}, {"formula": "Li2TcBr6", "space_group": "R-3", "share_of_atoms": 0.5, "formation_energy_eV_per_atom": -1.119, "structure_is_from": "our own calculations"}], "energy_above_that_mixture_meV_per_atom": 52}, "structure": {"cell": {"a": 6.772, "c": 13.912}, "sites": [["K", "2b", 0, 0, 0], ["Li", "2c", "1/3", "2/3", 0.25], ["Tc", "2d", "2/3", "1/3", 0.25], ["Br", "12i", 0.0187, 0.3768, 0.6447]], "relaxed_in": "r²SCAN+rVV10", "before_relaxation": {"source": "a calculated one from the Alexandria database", "space_group": "P-31c", "cell": {"a": 6.905, "c": 14.539}, "sites": [["K", "2b", 0, 0, 0], ["Li", "2c", "1/3", "2/3", 0.25], ["Tc", "2d", "2/3", "1/3", 0.25], ["Br", "12i", 0.0221, 0.3798, 0.6488]]}}, "notes_on_the_results": {"notes": ["Through its 6 Br, Li shares edges with 3 Tc. Through its 6 Br, Tc shares edges with 3 Li. That count leaves out K."], "on_the_method": {"known_error": "On compounds with a large volume per atom in our tests, it missed measured formation enthalpies by 0.06 eV per atom and volumes by 1.7% on average. Its competing phases and elements may have used any of our builds. Put on one zero, their energies agreed within 0.13 meV per atom in nine of ten, but about one magnetic run in fifty ended in another state."}}, "run_times": {"relaxation_and_ground_state": ["The learned potential PET-MAD, first guess at the structure, which DFT may not use (18 atoms): 16 s on 4 vCPUs (AMD EPYC).", "r²SCAN+rVV10 single point, 6 runs (18 atoms): from 18 s (12 k-points, light settings) to 42 s (32 k-points, spin-polarised) on 4 vCPUs (Intel Xeon), summing to 3.0 min.", "r²SCAN+rVV10 single point, 7 runs (spin-polarised): from 10 s (36 atoms, 6 k-points, light settings) to 77 s (36 atoms, 54 k-points) on 16 vCPUs (Intel Xeon), summing to 3.1 min.", "r²SCAN+rVV10 relaxation, 2 runs (18 atoms, 32 k-points, spin-polarised): 9 s (2 steps) and 17 s (6 steps) on 16 vCPUs (Intel Xeon).", "r²SCAN+rVV10 single point with band energies, 2 runs (36 atoms, 54 k-points, spin-polarised): 2.2 min (bands at 44 k-points) and 3.2 min (bands at 62 k-points) on 16 vCPUs (Intel Xeon).", "Together these used 2.6 vCPU-hours."]}}